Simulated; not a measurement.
{"formula": "Sc3NiGe3", "space_group": "C2/m", "property": "orbital make-up of the electronic states", "method": {"name": "r²SCAN, with Löwdin's projections of the states", "program": "our DFT code", "known_error": "In our tests on 61 crystals, our DFT code and VASP agreed within 0.05 eV on a centre and 1 point on a share nine times in ten, but another choice of orbitals often changes a share by 10 to 60% of itself, and typically moves a centre by 0.1 eV, or by 0.3 for an early metal's d and 0.7 for a metal's p."}, "notes": ["Our DFT code projects the states on free atoms' orbitals, made orthogonal by Löwdin's method, and our own script averages over energy, so counts and shares are approximate.", "A shell's centre is the mean energy of the middle 80% of its filled states, over all its element's atoms, and its marks are the means around their 10% and 90% points. Its count includes its share of the bonds, so a formally empty shell has one too.", "Energies are from the Fermi level, and states are counted down to −12 eV, or −17 for Sc 3d, Ge 4s and Ge 4p. A shell may have gaps between its marks, so its centre is a mean and needn't be a level. Weight in a distant band can pull a mark far out, and the centre too.", "Densities of states are of both spins, and are converged to about 5%, except beside narrow peaks and in dips. Those at the Fermi level are averaged over about 0.1 eV, so beside a steep edge they take in its tail.", "The rest of the states lies in shells that aren't named, such as most elements' outer s, or in no orbital, as between the atoms. Most metals' empty p shells aren't projected on, so their neighbours' counts and shares take in part of that weight.", "The d shell of Sc is wide enough to take in part of the neighbours' states, so its weight in the filled states and at the Fermi level can be too high."], "values": {"filled_shells": {"Sc 3d": {"electrons_per_atom": 1.9, "centre_eV": -1.92, "lower_mark_eV": -6.3, "upper_mark_eV": -0.3}, "Ni 3d": {"electrons_per_atom": 8.9, "centre_eV": -2.17, "lower_mark_eV": -3.5, "upper_mark_eV": -1.0}, "Ge 4s": {"electrons_per_atom": 1.4, "centre_eV": -9.07, "lower_mark_eV": -11.0, "upper_mark_eV": -5.3}, "Ge 4p": {"electrons_per_atom": 3.2, "centre_eV": -3.11, "lower_mark_eV": -6.1, "upper_mark_eV": -1.1}}, "states_at_the_fermi_level_per_eV_per_atom": 0.44, "mean_states_per_eV_per_atom_in_ranges_from_the_fermi_level": {"−1.5 to 0 eV": 0.57, "−0.3 to 0 eV": 0.48, "0 to 0.3 eV": 0.39, "0 to 1.5 eV": 0.5}, "shares_at_the_fermi_level_percent": {"Sc 3d": 59, "Ge 4p": 20, "Ni 3d": 14, "Ge 4s": 1, "the rest": 5}, "states_at_the_fermi_level_per_eV_per_atom_of_its_element": {"Sc 3d": 0.6, "Ni 3d": 0.43, "Ge 4s": 0.009, "Ge 4p": 0.21}}, "structure": {"cell": {"a": 9.961, "b": 4.021, "c": 13.048, "beta": 109.84}, "sites": [["Sc", "4i", 0.0291, 0, 0.3813], ["Sc", "4i", 0.0971, 0, 0.921], ["Sc", "4i", 0.2402, 0, 0.2277], ["Ni", "4i", 0.2583, 0, 0.6001], ["Ge", "4i", 0.363, 0, 0.4524], ["Ge", "4i", 0.3712, 0, 0.9237], ["Ge", "4i", 0.4677, 0, 0.7624]], "relaxed_in": "r²SCAN", "starting_structure": "a calculated one, made by putting other elements into a structure from the Materials Project or the Crystallography Open Database and relaxing it with the learned potential PET-OMat"}, "ground_state": {"method": "r²SCAN", "program": "our DFT code", "energy_above_hull_meV_per_atom": 4, "magnetic_order": "none"}, "notes_on_the_results": {"notes": ["Within 1.5 eV of the Fermi level the density of states, per eV and atom and averaged over about 0.1 eV, is highest (0.84) at the lower end of that range. Within 1.5 eV of the Fermi level it is lowest (0.34) at +0.75 eV."]}, "run_times": {"this_property": ["Our DFT code, r²SCAN single point with density of states (14 atoms, 10×10×10 k-mesh, 18×18×18 k-mesh for the density of states): 3.3 min on 16 vCPUs (AMD EPYC)."]}}